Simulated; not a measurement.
{"formula": "VCrRuSi", "space_group": "F-43m", "property": "plasma frequency and Fermi velocity", "method": {"name": "r²SCAN", "program": "The DFT code and BoltzTraP2 26.3.1", "known_error": "In our tests on 28 metals, its plasma frequencies missed the measured ones by 13% in the median and were mostly too high, most of all in the magnets Fe and FeSn, at 1.7 and 2.6 times the measured."}, "notes": ["BoltzTraP2 interpolated the bands from 145 irreducible k-points. The sums over the Fermi surface are at 300 K, without spin–orbit coupling. The plasma frequency is Drude's, unscreened. All electrons are taken to have one mean free path λ, which isn't calculated. Correlations that make electrons heavier are left out.", "These are the figures of the magnetic order that is given, and can change much with that order.", "The remaining notes are on the crystal's structure and ground state.", "r²SCAN puts the magnetic metals Cr, Fe and Co too low in energy beside many of their compounds, so one that has been made can seem unstable, most of all where that element is among its competing phases.", "r²SCAN can give a metal moments that are too large, or that the real one lacks, and can choose the wrong order."], "structure": {"cell": {"a": 5.845}, "sites": [["V", "4a", 0, 0, 0], ["Cr", "4c", 0.25, 0.25, 0.25], ["Ru", "4d", 0.75, 0.75, 0.75], ["Si", "4b", 0.5, 0.5, 0.5]], "relaxed_in": "r²SCAN", "starting_structure": "a calculated one from the Open Quantum Materials Database"}, "values": {"plasma_frequency_eV": 3.42, "rms_fermi_velocity_1e5_m_per_s": 3.65, "resistivity_times_mean_free_path_1e-16_ohm_m2": 16.4, "spin_polarisation_of_current_percent": -100}, "ground_state": {"method": "r²SCAN", "program": "dft", "energy_above_hull_meV_per_atom": 34, "magnetic_order": "ferrimagnetic"}, "notes_on_the_results": {"notes": ["The mean plasma frequency is 0.06 eV for the majority spin and 3.42 eV for the minority spin, which add in squares. In these sums the two spins have 0.00 and 0.42 states per eV and atom. With one relaxation time, the current's spin polarisation is 100%, in favour of the minority spin."]}, "run_times": {"this_property": ["r²SCAN single point with band energies, 3 runs (4 atoms, 16×16×16 k-mesh, spin-polarised): from 22 s (bands at 145 k-points) to 32 s (bands at 320 k-points) on 4 vCPUs (AMD EPYC), summing to 77 s.", "BoltzTraP2, band interpolation and Boltzmann transport, 2 runs (4 atoms, 8 bands): 8 s (56 irreducible k-points) and 11 s (145 irreducible k-points) on 4 vCPUs (AMD EPYC).", "Together these used 6.4 vCPU-minutes."]}}